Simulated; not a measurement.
{"formula": "CaMgAg", "space_group": "C2/m", "property": "Bader charges", "method": {"name": "r²SCAN, with Bader's analysis of the density", "program": "our DFT code", "known_error": "In our tests on over 100 crystals, our DFT code's and VASP's mean charges of an element differed by 0.01 e in the median, and by about 0.3 e at most, in perchlorates, where our DFT code's match a calculation with all the electrons."}, "notes": ["A Bader charge is not an oxidation state: in a salt it's usually smaller, and in an alloy it also counts how the atoms share the space.", "Our own script averages the atoms' charges, and gives any maximum of the density on a bond between two like atoms of a non-metal or metalloid to those atoms.", "Electrons between the atoms, as in an electride, count as an atom's unless the density has a maximum there."], "caution": "The crystal's structure or ground state is in some doubt; see the notes after the results.", "values": {"mean_charges_e": {"Ca": 1.34, "Mg": 0.74, "Ag": -2.08}, "mean_basin_volumes_Å3": {"Ca": 16.3, "Mg": 18.0, "Ag": 42.0}}, "structure": {"cell": {"a": 11.003, "b": 4.306, "c": 7.712, "beta": 123.28}, "sites": [["Ca", "4i", 0.0719, 0, 0.3268], ["Mg", "4i", 0.3193, 0, 0.9211], ["Ag", "4i", 0.3575, 0, 0.32]], "relaxed_in": "r²SCAN", "starting_structure": "a guess, made by putting other elements into another crystal's structure, and relaxing or resizing it with learned potentials"}, "ground_state": {"method": "r²SCAN", "program": "our DFT code", "energy_above_hull_meV_per_atom": 29, "magnetic_order": "none"}, "notes_on_the_results": {"notes": ["The remaining notes are on the crystal's structure and ground state.", "The crystal lies 29 meV per atom above another structure of this formula, one from OQMD in space group Pnma."]}, "run_times": {"this_property": ["Our DFT code, r²SCAN single point with Bader charges (6 atoms, 672 k-points): 25 s on 4 vCPUs (Intel Xeon)."]}}